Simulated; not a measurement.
{"formula": "CoRh2O4", "space_group": "Fd-3m", "property": "surface energy and band edges", "of": {"face": "(3 1 1)", "terminations": ["2 O (out of 3 O), with O at 0.18 Å beneath it as cut", "O (out of 3 O), with Rh at 0.57 Å beneath it as cut"]}, "method": {"name": "r²SCAN+U (U = 2.3 eV on Co) on a slab", "program": "dft"}, "notes": ["The cut shares one plane's atoms unevenly between the two sides, and a face that ends in a whole plane can have very different values.", "The cut breaks 13.3 Rh–O (2.05 Å) and 5.0 Co–O (1.99 Å) bonds per nm², for the two new faces together.", "The slab's two sides differ, so its energy and stress are their means, and any pair of numbers is in the order of the terminations.", "The slab is bare and stoichiometric. A learned potential (PET-OMat) chose its cut and starting positions, from which r²SCAN+U relaxed it, with its middle held.", "The remaining notes are on the crystal's structure and ground state.", "In our tests on oxides, the gap in r²SCAN with a U missed measured ones by 0.5 eV on average, and was about as often too wide as too narrow.", "r²SCAN+U can choose the wrong magnetic order, or give one to a crystal that really has none."], "caution": "Some of these results are doubtful; see the notes after them.", "structure": {"origin_choice": 2, "cell": {"a": 8.528}, "sites": [["Co", "8a", 0.125, 0.125, 0.125], ["Rh", "16d", 0.5, 0.5, 0.5], ["O", "32e", 0.26, 0.26, 0.26]], "relaxed_in": "r²SCAN+U (U = 2.3 eV on Co)", "starting_structure": "a calculated one from the Materials Project", "slab": {"atoms": 84, "thickness_A": 15.4, "surface_cell": {"a": 6.03, "b": 10.44, "gamma": 106.8}}}, "values": {"mean_surface_energy_J_per_m2": null, "ionisation_energy_eV": null, "electron_affinity_eV": null}, "ground_state": {"method": "r²SCAN+U", "program": "dft", "energy_above_hull_meV_per_atom": 0, "magnetic_order": "antiferromagnetic"}, "notes_on_the_results": {"notes": ["The slab, or the cell that it's set against, may not have kept the crystal's state of spins and orbitals, since the slab has under a quarter of that cell's gap. So its figures are unreliable, and none is given as a value.", "In the slab's middle, the orbitals that have a U started from the crystal's own filling. Near its faces they went on from a thinner slab's, which had started from that too. The free atoms were slightly shaken. Some or all of the outer Co ions ended in another filling than the crystal's. The outer ions' other fillings weren't searched, and one may lie lower."], "on_the_method": {"known_error": "None applies, since it gives no value."}}, "run_times": {"this_property": ["The learned potential PET-OMat, first guess at the structure, which DFT may not use (14 atoms): 7 s on 4 vCPUs (AMD EPYC).", "The learned potential PET-OMat, screening and relaxations of candidate slabs, 4 runs: from 59 s (at most 96 atoms, 1 face) to 5.5 min (at most 96 atoms, 7 faces) on 16 vCPUs (AMD EPYC), summing to 13 min.", "r²SCAN+U single point, 25 runs (spin-polarised): from 41 s (42 atoms, 16 k-points, cell with vacuum) to 31 min (84 atoms, 81 k-points, cell with vacuum) on 16 vCPUs (AMD EPYC), summing to 3.3 h.", "r²SCAN+U single point, 6 runs (spin-polarised): from 25 s (14 atoms, 80 k-points) to 78 s (28 atoms, 48 k-points) on 4 vCPUs (AMD EPYC), summing to 4.5 min.", "r²SCAN+U single point (84 atoms, 54 k-points, spin-polarised, cell with vacuum): 12 min on 32 vCPUs (AMD EPYC).", "r²SCAN+U relaxation in a fixed cell, 18 runs (spin-polarised): from 20 s (14 atoms, 80 k-points, 5 steps) to 32 min (70 atoms, 36 k-points, cell with vacuum, 5 steps) on 16 vCPUs (AMD EPYC), summing to 2.4 h.", "r²SCAN+U relaxation in a fixed cell, 2 runs (84 atoms, spin-polarised, cell with vacuum): 12 min (24 k-points, 5 steps) and 18 min (25 k-points, 4 steps) on 32 vCPUs (AMD EPYC).", "HSE06 single point (14 atoms, 4×4×4 k-mesh, spin-polarised): 30 s on 16 vCPUs (AMD EPYC).", "r²SCAN+U single point with band energies (14 atoms, 4×4×4 k-mesh, bands at 1 k-point, spin-polarised): 12 s on 4 vCPUs (AMD EPYC).", "HSE06 single point, with its SCF unconverged, 4 runs (spin-polarised, cell with vacuum): from 17 min to 47 min (both of those: 42 atoms, 16 k-points) on 16 vCPUs (AMD EPYC), summing to 1.7 h.", "r²SCAN+U relaxation in a fixed cell, with its SCF unconverged (84 atoms, 6 k-points, spin-polarised, cell with vacuum): 36 min on 16 vCPUs (Intel Xeon).", "r²SCAN+U relaxation in a fixed cell, unfinished (84 atoms, 6 k-points, spin-polarised, cell with vacuum): 5.0 h on 32 vCPUs (AMD EPYC).", "HSE06 single point, unfinished, 2 runs (56 atoms, 8 k-points, spin-polarised, cell with vacuum): 6.7 h each on 16 vCPUs (AMD EPYC).", "Together these used 527 vCPU-hours.", "These runs were for 7 cuts of its faces together."]}}